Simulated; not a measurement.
{"formula": "Cu2MnGeS4", "space_group": "Pmn2_1", "property": "infrared spectrum", "method": {"name": "r²SCAN, from the harmonic vibrations at Γ and the Born charges, with those charges from Berry phases, and with the electronic permittivity in PBEsol+U (U = 3.9 eV on Mn)", "program": "dft", "known_error": "In our tests of r²SCAN on 200 measured infrared and Raman lines of 41 crystals, half of the frequencies were within 1.6% and nine in ten within 7%, soft ones worst, but no intensity was compared with a measurement; none of those tests was on a magnet."}, "notes": ["By symmetry, the optical modes are 10A2, seen in Raman spectra alone; and 13A1 + 9B1 + 13B2, seen in both Raman and infrared spectra.", "Only a few kinds of bond are examined in naming a mode's motion, so it may also stretch others.", "The magnetic order has less symmetry than the atoms, and the modes are averaged over its domains, so any splitting that it causes is left out.", "The lines are at their harmonic, transverse frequencies. Stability away from Γ wasn't calculated. Intensities are areas, averaged over directions and for a mole of the formula as it's written. A relative one has the largest as 100, and is null where symmetry forbids the line. Brackets give the direction of the field that is absorbed. Only the main shares of the kinetic energy are given.", "The remaining notes are on the crystal's structure and ground state.", "r²SCAN can choose the wrong magnetic order, or give one to a crystal that really has none."], "caution": "Some of these results are doubtful; see the notes after them.", "values": {"infrared_active_lines": 35, "strongest_line_cm-1": 366, "its_intensity_km_per_mol": 257, "total_intensity_km_per_mol": 1579, "highest_polar_longitudinal_frequency_cm-1": 391, "lines": [{"frequency_cm-1": 59, "symmetry": "A2", "relative_intensity": null, "raman_active": true, "kinetic_energy": "Cu 77%, S 23%"}, {"frequency_cm-1": 64, "symmetry": "A2", "relative_intensity": null, "raman_active": true, "kinetic_energy": "Mn 41%, S 29%, Ge 25%"}, {"frequency_cm-1": 71, "symmetry": "A1 (∥ c)", "relative_intensity": 0, "raman_active": true, "kinetic_energy": "Cu 55%, S 23%"}, {"frequency_cm-1": 77, "symmetry": "B1 (∥ a)", "relative_intensity": 1, "raman_active": true, "kinetic_energy": "Cu 45%, Mn 31%, S 20%"}, {"frequency_cm-1": 82, "symmetry": "B1 (∥ a)", "relative_intensity": 0, "raman_active": true, "kinetic_energy": "Cu 85%"}, {"frequency_cm-1": 82, "symmetry": "A2", "relative_intensity": null, "raman_active": true, "kinetic_energy": "Cu 85%"}, {"frequency_cm-1": 88, "symmetry": "B2 (∥ b)", "relative_intensity": 0, "raman_active": true, "kinetic_energy": "Cu 50%, Mn 30%, S 18%"}, {"frequency_cm-1": 89, "symmetry": "A1 (∥ c)", "relative_intensity": 0, "raman_active": true, "kinetic_energy": "Mn 43%, Cu 30%, S 22%"}, {"frequency_cm-1": 93, "symmetry": "B2 (∥ b)", "relative_intensity": 0, "raman_active": true, "kinetic_energy": "Ge 31%, Cu 25%, S 23%"}, {"frequency_cm-1": 99, "symmetry": "A2", "relative_intensity": null, "raman_active": true, "kinetic_energy": "Cu 80%"}, {"frequency_cm-1": 110, "symmetry": "B1 (∥ a)", "relative_intensity": 0, "raman_active": true, "kinetic_energy": "Cu 77%"}, {"frequency_cm-1": 110, "symmetry": "A1 (∥ c)", "relative_intensity": 0, "raman_active": true, "kinetic_energy": "Cu 38%, Ge 27%, Mn 21%"}, {"frequency_cm-1": 111, "symmetry": "B2 (∥ b)", "relative_intensity": 0, "raman_active": true, "kinetic_energy": "Cu 41%, Mn 36%, S 16%"}, {"frequency_cm-1": 115, "symmetry": "A1 (∥ c)", "relative_intensity": 0, "raman_active": true, "kinetic_energy": "Cu 40%, Mn 29%, Ge 19%"}, {"frequency_cm-1": 140, "symmetry": "B2 (∥ b)", "relative_intensity": 0, "raman_active": true, "kinetic_energy": "Cu 72%, Mn 20%"}, {"frequency_cm-1": 153, "symmetry": "B2 (∥ b)", "relative_intensity": 3, "raman_active": true, "kinetic_energy": "Cu 35%, Ge 35%, S 15%"}, {"frequency_cm-1": 161, "symmetry": "A1 (∥ c)", "relative_intensity": 0, "raman_active": true, "kinetic_energy": "Cu 50%, Ge 24%", "motion": "stretches Cu–S"}, {"frequency_cm-1": 169, "symmetry": "A2", "relative_intensity": null, "raman_active": true, "kinetic_energy": "Ge 34%, Mn 32%, S 25%"}, {"frequency_cm-1": 177, "symmetry": "A1 (∥ c)", "relative_intensity": 0, "raman_active": true, "kinetic_energy": "Cu 37%, Ge 31%, Mn 20%"}, {"frequency_cm-1": 177, "symmetry": "B1 (∥ a)", "relative_intensity": 2, "raman_active": true, "kinetic_energy": "Mn 32%, Ge 27%, Cu 26%"}, {"frequency_cm-1": 181, "symmetry": "B2 (∥ b)", "relative_intensity": 0, "raman_active": true, "kinetic_energy": "Ge 37%, Cu 30%, S 17%"}, {"frequency_cm-1": 241, "symmetry": "A2", "relative_intensity": null, "raman_active": true, "kinetic_energy": "S 78%, Cu 22%", "motion": "stretches Cu–S"}, {"frequency_cm-1": 250, "symmetry": "B1 (∥ a)", "relative_intensity": 39, "raman_active": true, "kinetic_energy": "S 75%, Cu 19%", "motion": "stretches Cu–S"}, {"frequency_cm-1": 258, "symmetry": "B2 (∥ b)", "relative_intensity": 2, "raman_active": true, "kinetic_energy": "S 91%", "motion": "stretches Cu–S"}, {"frequency_cm-1": 259, "symmetry": "A1 (∥ c)", "relative_intensity": 49, "raman_active": true, "kinetic_energy": "S 79%", "motion": "stretches Cu–S"}, {"frequency_cm-1": 272, "symmetry": "B1 (∥ a)", "relative_intensity": 12, "raman_active": true, "kinetic_energy": "S 90%", "motion": "stretches Cu–S"}, {"frequency_cm-1": 273, "symmetry": "A1 (∥ c)", "relative_intensity": 40, "raman_active": true, "kinetic_energy": "S 91%"}, {"frequency_cm-1": 274, "symmetry": "A2", "relative_intensity": null, "raman_active": true, "kinetic_energy": "S 80%", "motion": "stretches Cu–S"}, {"frequency_cm-1": 281, "symmetry": "A2", "relative_intensity": null, "raman_active": true, "kinetic_energy": "S 80%", "motion": "stretches Cu–S"}, {"frequency_cm-1": 286, "symmetry": "B2 (∥ b)", "relative_intensity": 39, "raman_active": true, "kinetic_energy": "S 83%", "motion": "stretches Cu–S"}, {"frequency_cm-1": 286, "symmetry": "B1 (∥ a)", "relative_intensity": 37, "raman_active": true, "kinetic_energy": "S 85%", "motion": "stretches Cu–S"}, {"frequency_cm-1": 297, "symmetry": "A1 (∥ c)", "relative_intensity": 16, "raman_active": true, "kinetic_energy": "S 73%, Mn 21%"}, {"frequency_cm-1": 299, "symmetry": "B1 (∥ a)", "relative_intensity": 24, "raman_active": true, "kinetic_energy": "S 86%", "motion": "stretches Cu–S"}, {"frequency_cm-1": 300, "symmetry": "A2", "relative_intensity": null, "raman_active": true, "kinetic_energy": "S 90%", "motion": "stretches Cu–S"}, {"frequency_cm-1": 303, "symmetry": "B2 (∥ b)", "relative_intensity": 24, "raman_active": true, "kinetic_energy": "S 79%, Mn 16%"}, {"frequency_cm-1": 308, "symmetry": "B2 (∥ b)", "relative_intensity": 21, "raman_active": true, "kinetic_energy": "S 77%, Mn 21%"}, {"frequency_cm-1": 312, "symmetry": "A1 (∥ c)", "relative_intensity": 29, "raman_active": true, "kinetic_energy": "S 78%, Mn 18%"}, {"frequency_cm-1": 336, "symmetry": "A1 (∥ c)", "relative_intensity": 0, "raman_active": true, "kinetic_energy": "S 99%", "motion": "stretches Ge–S"}, {"frequency_cm-1": 340, "symmetry": "B2 (∥ b)", "relative_intensity": 15, "raman_active": true, "kinetic_energy": "S 97%", "motion": "stretches Ge–S"}, {"frequency_cm-1": 366, "symmetry": "B1 (∥ a)", "relative_intensity": 100, "raman_active": true, "kinetic_energy": "S 74%, Ge 26%", "motion": "stretches Ge–S"}, {"frequency_cm-1": 368, "symmetry": "A2", "relative_intensity": null, "raman_active": true, "kinetic_energy": "S 70%, Ge 30%", "motion": "stretches Ge–S"}, {"frequency_cm-1": 369, "symmetry": "A1 (∥ c)", "relative_intensity": 6, "raman_active": true, "kinetic_energy": "S 73%, Ge 27%", "motion": "stretches Ge–S"}, {"frequency_cm-1": 371, "symmetry": "B2 (∥ b)", "relative_intensity": 23, "raman_active": true, "kinetic_energy": "S 71%, Ge 29%", "motion": "stretches Ge–S"}, {"frequency_cm-1": 372, "symmetry": "A1 (∥ c)", "relative_intensity": 84, "raman_active": true, "kinetic_energy": "S 76%, Ge 24%", "motion": "stretches Ge–S"}, {"frequency_cm-1": 383, "symmetry": "B2 (∥ b)", "relative_intensity": 47, "raman_active": true, "kinetic_energy": "S 74%, Ge 26%", "motion": "stretches Ge–S"}]}, "structure": {"cell": {"a": 7.569, "b": 6.468, "c": 6.216}, "sites": [["Cu", "4b", 0.2495, 0.1734, 0], ["Mn", "2a", 0, 0.3398, 0.4939], ["Ge", "2a", 0, 0.6732, 0.9934], ["S", "2a", 0, 0.3432, 0.8822], ["S", "2a", 0, 0.6865, 0.3552], ["S", "4b", 0.2385, 0.8403, 0.8668]], "relaxed_in": "r²SCAN", "starting_structure": "a calculated one from the Materials Project"}, "ground_state": {"method": "r²SCAN", "program": "dft", "energy_above_hull_meV_per_atom": 0, "magnetic_order": "antiferromagnetic"}, "notes_on_the_results": {"notes": ["HSE06 gave no electronic permittivity. One of its runs stopped before its end. So PBEsol stood in for HSE06, with a U of 3.9 eV on Mn. In our tests PBEsol+U's value was 8 to 34% above HSE06's in seven magnets, and 81% in one with a narrow gap, so it doesn't compare well with another crystal's in HSE06.", "The second strongest line, at 372 cm⁻¹, is 84% as strong as the strongest, so a small error could make them change places.", "The Born charges, as means over directions and each element's atoms, are 0.58 for Cu, 2.04 for Mn, 2.88 for Ge and −1.52 for S. A line's dipole needn't follow from the mean Born charges, since their principal values run from −2.50 to −0.81 for S.", "The remaining notes are on the crystal's structure and ground state.", "Without a U, the gap in r²SCAN of a compound with moments on an open d shell can be several times too narrow."]}, "run_times": {"this_property": ["r²SCAN finite-difference Γ-point phonons with their ground state (32 atoms, 48 k-points, spin-polarised): 1.9 h on 16 vCPUs (AMD EPYC).", "r²SCAN single point with Berry-phase polarisation, 49 runs (32 atoms, 96 k-points, spin-polarised): 6.8 to 16 min each on 16 vCPUs, summing to 9.2 h.", "HSE06 single point (32 atoms, 16 k-points, spin-polarised): 2.8 min on 16 vCPUs (AMD EPYC).", "HSE06 DFPT permittivity and Born charges with their ground state, unfinished (32 atoms, 16 k-points, spin-polarised): 15 h on 32 vCPUs (AMD EPYC).", "PBEsol+U single point (32 atoms, 16 k-points, spin-polarised): 29 s on 4 vCPUs (AMD EPYC).", "PBEsol+U single point (32 atoms, 72 k-points, spin-polarised): 43 s on 16 vCPUs (AMD EPYC).", "PBEsol+U single point with band energies, 2 runs (32 atoms, 72 k-points, spin-polarised): 48 s (bands at 5 k-points) and 2.5 min (bands at 94 k-points) on 16 vCPUs (AMD EPYC).", "PBEsol+U DFPT permittivity and Born charges with their ground state (32 atoms, 48 k-points, spin-polarised): 11 min on 32 vCPUs (AMD EPYC).", "Together these used 666 vCPU-hours."]}}